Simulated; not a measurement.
{"formula": "BaMn2C2", "space_group": "I4/mmm", "property": "optical response and colour of a metal", "method": {"name": "r²SCAN", "program": "dft", "known_error": "In our tests on 21 metals, its reflectance near 633 nm missed the measured one by 4 percentage points in the median, but by 19 to 28 in copper, TiN and AuAl₂, and in an earlier test by 38 in VN."}, "notes": ["The spectrum is that of independent particles, without local fields or spin–orbit coupling. The free electrons' damping isn't calculated, but taken as 0.1 eV. The transitions between bands are smeared by 0.1 eV, and their lifetimes, which would smooth peaks and dips, are left out.", "A reflectance is a flat surface's at normal incidence, and the colour is that of its mirror reflection in daylight. They and ε are means over polarisations. The film is free-standing and has that mean ε, and the sunlight is AM1.5G. The sphere is far smaller than the wavelength, and a value for a range is a mean over photon energy.", "These are the figures of the magnetic order that is given, and can change much with that order. The plasma energy and colour can be far off if the moments are false.", "The lowest plasmon is taken as the first energy at which ε₁ rises through zero with an ε₂ under 2, or under 5 if that zero is sharp. The strongest peak of energy loss can lie far higher. Over 8 eV ε₁ often grazes zero, so the plasmon can be many eV wide, and another zero could have counted. Its energy hasn't been tested against measurement.", "The remaining notes are on the crystal's structure and ground state.", "r²SCAN can give a metal moments that are too large, or that the real one lacks, and can choose the wrong order."], "values": {"unscreened_plasma_energy_of_free_electrons_eV": 2.55, "least_unscreened_plasma_energy_over_polarisations_eV": 2.2, "polarisation_of_plasmon_and_onset": "across c", "lowest_plasmon_eV": 10.98, "interband_onset_eV": null, "reflectance_percent": {"450 nm": 36, "550 nm": 40, "633 nm": 43, "650 nm": 45}, "permittivity_at_633_nm": {"ε1": 3.0, "ε2": 13}, "interband_ε2": {"0.5 eV": 17, "0.75 eV": 8.5, "1 eV": 9.7, "1.25 eV": 8.8, "1.5 eV": 14, "2 eV": 13, "3 eV": 6.9, "5 eV": 8.5}, "colour_CIELAB": {"L*": 69, "a*": 4, "b*": 6, "C*": 7}, "sunlight_absorbed_by_an_opaque_piece_percent": 60, "daylight_through_a_10_nm_film_percent": 39, "width_of_hyperbolic_range_eV": 0.0, "absorption_of_a_small_sphere_in_water_um2_per_um3": {"400 to 700 nm": 18, "700 to 1350 nm": 4.8}, "mean_interband_ε2_from_800_to_2500_nm": 10}, "structure": {"cell": {"a": 3.693, "c": 11.207}, "sites": [["Ba", "2a", 0, 0, 0], ["Mn", "4d", 0, 0.5, 0.25], ["C", "4e", 0, 0, 0.3189]], "relaxed_in": "r²SCAN", "starting_structure": "a guess, made by putting other elements into a structure that a learned potential had relaxed, and scaling its cell"}, "ground_state": {"method": "r²SCAN", "program": "dft", "energy_above_hull_meV_per_atom": 43, "magnetic_order": "antiferromagnetic"}, "notes_on_the_results": {"notes": ["The free electrons' plasma energy is 2.55 eV (2.7 across c and 2.2 along c). The plasmon is given for light polarised across c, where the crystal conducts best. That polarisation's ε₁ first rises through zero at 0.76 eV, but with an ε₂ of 13 that is too damped to count as a plasmon. The lowest zero that is sharp, or has little loss, is the plasmon at 10.98 eV.", "Up to 8 eV, the mean ε₂ of the transitions between bands has local peaks of 18 at 1.7 eV and 9.0 at 4.6 eV. For light polarised across c, the ε₂ of the transitions between bands is already over 1 at 0.3 eV, the lowest energy that is looked at, so no onset is given. A clear window, in which it stays under 1 just above the plasmon, is looked for only where the plasmon lies under 5 eV.", "At 633 nm, depending on the polarisation, it reflects 47% across c and 37% along c, a contrast of 10 points.", "Between 0.5 and 5 eV, a small sphere of it in water absorbs with its most prominent peak at 3.76 eV, where its cross-section for each volume is 32 μm² per μm³ and ε is 2.5 + 6.6i for the polarisation that absorbs most. By 5 eV that cross-section has risen further, to 40. The sphere's plasmon needs ε₁ near −3.5 and a small ε₂.", "From 5.11 eV to 5.89 eV, ε₁ is negative for one polarisation and positive for another, and that is the widest of several such stretches. But to count as hyperbolic it has to be larger in size than ε₂ in both, and no such range is 0.05 eV wide. Within that stretch it comes nearest at 5.68 eV, where ε is −1.3 + 5.8i across c and 1.6 + 6.6i along c."]}, "run_times": {"this_property": ["r²SCAN single point with independent-particle optics (5 atoms, 1,200 k-points, 300-point k-mesh for the optics, 64 bands, k·p interpolation between the k-points, spin-polarised): 76 s on 4 vCPUs (AMD EPYC)."]}}